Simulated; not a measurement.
{"formula": "Sr3RhBi3", "space_group": "C2/m", "property": "plasma frequency and Fermi velocity", "method": {"name": "r²SCAN+rVV10", "program": "The DFT code and BoltzTraP2 26.3.1", "known_error": "In our tests on 28 metals, its plasma frequencies missed the measured ones by 13% in the median and were mostly too high, most of all in the magnets Fe and FeSn, at 1.7 and 2.6 times the measured."}, "notes": ["BoltzTraP2 interpolated the bands from 1009 irreducible k-points. The sums over the Fermi surface are at 300 K, without spin–orbit coupling. The plasma frequency is Drude's, unscreened. All electrons are taken to have one mean free path λ, which isn't calculated. Correlations that make electrons heavier are left out."], "structure": {"cell": {"a": 12.194, "b": 4.631, "c": 16.628, "beta": 107.7}, "sites": [["Sr", "4i", 0.0286, 0, 0.242], ["Sr", "4i", 0.1772, 0, 0.0811], ["Sr", "4i", 0.3823, 0, 0.3913], ["Rh", "4i", 0.3238, 0, 0.604], ["Bi", "4i", 0.1283, 0, 0.4595], ["Bi", "4i", 0.2506, 0, 0.7462], ["Bi", "4i", 0.446, 0, 0.0712]], "relaxed_in": "r²SCAN+rVV10", "starting_structure": "a calculated one from the Alexandria database"}, "values": {"plasma_frequency_eV": 2.21, "rms_fermi_velocity_1e5_m_per_s": 3.42, "resistivity_times_mean_free_path_1e-16_ohm_m2": 37.4, "lowest_plasma_frequency_eV": 1.09, "highest_plasma_frequency_eV": 3.24, "resistivity_times_mean_free_path_along_best_axis_1e-16_ohm_m2": 19.4, "resistivity_times_mean_free_path_along_worst_axis_1e-16_ohm_m2": 115}, "ground_state": {"method": "r²SCAN+rVV10", "program": "dft", "energy_above_hull_meV_per_atom": 84, "magnetic_order": "none"}, "notes_on_the_results": {"notes": ["The plasma frequency is 3.24 eV along b, 1.74 at 5° from a and 1.09 at 5° from the normal to the ab plane, with a root mean square of 2.21. On their own k-mesh, these sums have 0.51 states per eV and atom at the Fermi level.", "The resistivity times λ is 19.4 × 10⁻¹⁶ Ω m² along b, 49.7 at 4° from a and 115 at 4° from the normal to the ab plane, with a harmonic mean of 37.4."]}, "run_times": {"this_property": ["r²SCAN+rVV10 single point with band energies, 7 runs (14 atoms, 120 k-points): from 13 s (bands at 58 k-points) to 70 s (bands at 1,009 k-points) on 16 vCPUs (AMD EPYC), summing to 4.6 min.", "BoltzTraP2, band interpolation and Boltzmann transport, 4 runs (14 atoms, 8 bands): from 4 s (58 irreducible k-points) to 6 s (1,009 irreducible k-points) on 4 vCPUs (AMD EPYC), summing to 18 s.", "Together these used 75 vCPU-minutes."]}}